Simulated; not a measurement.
{"formula": "Tl2CrSnF6", "space_group": "Pmmn", "property": "electric field gradients and quadrupole couplings", "method": {"name": "r²SCAN+U (U = 1 eV on Cr)", "program": "dft", "known_error": "In our tests on 74 crystals, none a known magnet or with a U, 83 quadrupole couplings lay typically 10% from the measured ones, but small ones can be far off, and in four salts with nearly degenerate d orbitals Fe's Mössbauer splittings were mostly 1.6 to 3 times too large."}, "notes": ["The gradients are for atoms at rest. Vzz is the tensor's principal value of largest size. A coupling is the size of eQVzz/h, for the isotope's tabulated quadrupole moment Q (Stone, IAEA, INDC(NDS)-0833, 2021). A site's number counts its element's sites in the structure's order.", "Spin–orbit coupling is left out, which can move the gradients at and beside Tl and Sn. In our tests it moved some heavy elements' by next to nothing, and Bi's in Bi₂Se₃ by over half.", "We haven't compared a gradient at Tl with measurement, so the known error doesn't cover it.", "The gradients are those of the magnetic state, whose order, uneven filling of the orbitals or slight distortion can give a site a gradient or an asymmetry that the structure's symmetry forbids. Where it makes a site's atoms differ, the largest is given. An NQR line leaves out the hyperfine field of that order, which would split it.", "The remaining notes are on the crystal's structure and ground state.", "In our tests on five chlorides and bromides, the gap in r²SCAN with a U was up to 1.5 eV too narrow. We have tested no fluoride, whose gap may be several eV too narrow.", "With spin–orbit coupling a gap in r²SCAN+U is usually too narrow, so it needn't be nearer the real one than the gap without.", "r²SCAN+U can choose the wrong magnetic order, or give one to a crystal that really has none."], "caution": "Some of these results are doubtful; see the notes after them.", "values": {"sites": {"Tl": {"Vzz_1e21_V_per_m2": -6.49, "asymmetry": 0.25}, "Cr": {"Vzz_1e21_V_per_m2": -4.36, "asymmetry": 0.4, "Vzz_axis": "along b", "isotope": "53Cr", "quadrupole_coupling_size_MHz": 15.8, "highest_NQR_line_MHz": 8.11}, "Sn": {"Vzz_1e21_V_per_m2": -15.5, "asymmetry": 0.87}, "F1": {"Vzz_1e21_V_per_m2": 5.42, "asymmetry": 0.33}, "F2": {"Vzz_1e21_V_per_m2": 10.2, "asymmetry": 0.26}, "F3": {"Vzz_1e21_V_per_m2": 4.01, "asymmetry": 0.41}}}, "structure": {"origin_choice": 2, "cell": {"a": 6.014, "b": 8.911, "c": 6.933}, "sites": [["Tl", "4e", 0.25, 0.5232, 0.2559], ["Cr", "2a", 0.25, 0.25, 0.825], ["Sn", "2b", 0.25, 0.75, 0.7634], ["F", "4e", 0.25, 0.5175, 0.8677], ["F", "4f", 0.0084, 0.25, 0.0282], ["F", "4f", 0.0099, 0.25, 0.6368]], "relaxed_in": "r²SCAN+U (U = 1 eV on Cr)", "starting_structure": "a calculated one from the Alexandria database"}, "ground_state": {"method": "r²SCAN+U", "program": "dft", "energy_above_hull_meV_per_atom": 123, "magnetic_order": "antiferromagnetic", "kind_of_order_is_decided_in_this_method": false}, "notes_on_the_results": {"notes": ["By Löwdin's projections, Cr's d orbitals hold 4.41 electrons, and dxy + dx²−y² − (dxz + dyz)/2 − dz² is −0.67, with z along the axis of Vzz. These counts move charge from anions to cations, so they compare only between sites with like neighbours, and to about 0.03 electron. A positive imbalance makes Vzz more positive, but uneven p orbitals, which aren't counted, often outweigh it.", "Where the asymmetry is near 1, Vzz's sign and axis say little.", "The remaining notes are on the crystal's structure and ground state.", "The crystal's relaxation moved far from the starting structure.", "The magnetic order is undecided, since the lowest states are too close to rank with confidence.", "The electrons with a U may settle in several states, and this is the lowest that a search found in this cell.", "The ground state's band edges weren't searched for again with spin–orbit coupling, so its gap with that may be too wide."]}, "run_times": {"this_property": ["r²SCAN+U single point with electric field gradients (40 atoms, 64 k-points, spin-polarised): 60 s on 16 vCPUs (Intel Xeon).", "r²SCAN+U single point (40 atoms, 64 k-points, spin-polarised): 99 s on 16 vCPUs (Intel Xeon).", "Together these used 42 vCPU-minutes."]}}